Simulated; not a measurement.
{"formula": "Ba2AgUO6", "space_group": "C2/m", "property": "band gap", "method": {"name": "HSE06, without phonons or spin–orbit coupling, but for the values that name the coupling", "program": "dft", "known_error": "We have no test on such magnets, and in our tests on 44 magnetic insulators of 3d metals HSE06 missed the measured gap by 0.7 eV on average."}, "notes": ["Whether the gap is direct is judged in the zone of the magnetic cell, which is twice as large as the crystal's primitive cell and folds its bands.", "That is with the moments along c, and is only an estimate, since a magnet's band edges may be other states in the two methods.", "The remaining notes are on the crystal's structure and ground state.", "r²SCAN can choose the wrong magnetic order, or give one to a crystal that really has none."], "values": {"band_gap_eV": 1.77, "gap_type": "indirect", "least_direct_gap_eV": 1.89, "band_gap_with_spin_orbit_eV": 1.71, "sizes_of_the_largest_moments_within_atomic_spheres_μB": {"Ag": 0.48, "O": 0.11}}, "structure": {"cell": {"a": 10.867, "b": 5.898, "c": 6.018, "beta": 122.76}, "sites": [["Ag", "2a", 0, 0, 0], ["Ba", "4i", 0.2538, 0, 0.7692], ["U", "2d", 0, 0.5, 0.5], ["O", "4i", 0.2859, 0, 0.3609], ["O", "8j", 0.0425, 0.2536, 0.7879]], "relaxed_in": "r²SCAN", "starting_structure": "a calculated one from the Alexandria database"}, "ground_state": {"method": "r²SCAN", "program": "dft", "energy_above_hull_meV_per_atom": 29, "band_gap_eV": 0.58, "band_gap_with_spin_orbit_eV": 0.52, "magnetic_order": "antiferromagnetic"}, "notes_on_the_results": {"notes": ["The gap with spin–orbit coupling is HSE06's, less the 0.06 eV that the coupling takes from the gap in r²SCAN on this structure.", "The coupling changes the ground state's gap by at most a third, and on average narrows its direct gaps by under a third of the least one, so the bands are taken not to be inverted by it."]}, "run_times": {"this_property": ["HSE06 single point with band energies (20 atoms, 24 k-points, bands at 9 k-points, spin-polarised): 12 min on 16 vCPUs (Intel Xeon)."]}}